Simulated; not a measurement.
{"formula": "CaSiO3", "space_group": "P-1", "property": "point defect", "of": {"defect": "interstitial Ca"}, "method": {"name": "HSE06 supercell at one k-point, with the atoms relaxed from where r²SCAN left them after a search in PBEsol, and corrected for its size, with r²SCAN's changes of energy in a larger supercell of 180 atoms", "program": "VASP 6.6.1, with our DFT code for the band gap and the permittivities, and pydefect 0.10.1 for the correction", "known_error": "This sort of defect wasn't checked systematically, but donors' levels deeper than 0.1 eV were 0.3 eV from measured ones on average, and anion vacancies' 0.5 eV; those tests had no larger supercell and no relaxation in the hybrid."}, "notes": ["Charges from +2 to 0 were calculated, in a supercell of 90 atoms whose images lie 10.5 Å apart. There, at one mean-value k-point, away from Γ, VASP relaxed 65 defect structures with PBEsol, and then, with r²SCAN, the best at each charge that the defect held. A relaxation stops, often at its first step in the second functional, once it is predicted to gain under 4 meV more in the first or 8 meV in the second, and that gain is counted. One that runs out of steps may have up to 50 meV left. The size correction (after Kumagai and Oba) uses a static permittivity of 7.9 to 9.8 by axis.", "Only its likeliest places were calculated, so a lower one may have been missed. Only the nearest neighbours are listed, so longer bonds may be left out.", "The remaining notes are on the crystal's structure and ground state.", "A real form can lie above another if it is made at high pressure or temperature. DFT can also misrank two forms, as r²SCAN puts rutile above anatase, and hcp Co above bcc.", "The gap in r²SCAN is typically 20 to 30% too narrow, by our tests."], "caution": "Some of these results are doubtful; see the notes after them.", "values": {"host_band_gap_eV": 6.6, "stable_charges": [2, 1, 0], "further_charges_may_be_stable": true, "transition_levels": [{"charges": "+2/+1", "above_valence_band_eV": 5.01, "below_conduction_band_eV": 1.6}, {"charges": "+1/0", "above_valence_band_eV": 6.13, "below_conduction_band_eV": 0.48}], "capture_of_a_carrier": {"charge_before": 1, "captures": "hole", "zero_phonon_line_eV": 5.01, "relaxation_energy_eV": 1.13, "mean_phonon_energy_meV": 54, "huang_rhys_factor": null, "classical_barrier_to_nonradiative_capture_eV": 3.32, "emission_peak_if_radiative_eV": 3.88, "emission_width_at_300_K_eV": 0.66}}, "structure": {"cell": {"a": 6.654, "b": 6.696, "c": 9.274, "alpha": 69.76, "beta": 83.46, "gamma": 75.98}, "sites": [["Ca", "2i", 0.074, 0.4217, 0.3353], ["Ca", "2i", 0.2378, 0.2553, 0.0006], ["Ca", "2i", 0.4098, 0.768, 0.3525], ["Si", "2i", 0.0432, 0.0218, 0.6986], ["Si", "2i", 0.2704, 0.7737, 0.9844], ["Si", "2i", 0.3929, 0.6609, 0.7063], ["O", "2i", 0.0428, 0.7306, 0.4037], ["O", "2i", 0.1282, 0.6002, 0.0602], ["O", "2i", 0.1367, 0.0044, 0.8627], ["O", "2i", 0.1394, 0.1107, 0.2641], ["O", "2i", 0.2454, 0.9011, 0.6133], ["O", "2i", 0.2677, 0.471, 0.7432], ["O", "2i", 0.3858, 0.8434, 0.0947], ["O", "2i", 0.4124, 0.3836, 0.4058], ["O", "2i", 0.4537, 0.6899, 0.8648]], "relaxed_in": "r²SCAN", "starting_structure": "a measured one from the Crystallography Open Database"}, "ground_state": {"method": "r²SCAN", "program": "our DFT code", "energy_above_hull_meV_per_atom": 14, "magnetic_order": "none"}, "notes_on_the_results": {"notes": ["VASP then relaxed the perfect cell and three of the defect's structures in HSE06, on the same lattice. The perfect cell's atoms moved by up to 0.02 Å, which gained 0.03 eV, and the defect's structures were given the same moves beforehand. The valence-band top is the perfect cell's highest level, moved by r²SCAN's step from its k-point to the true top. The gap of 6.60 eV is HSE06's by our DFT code on r²SCAN's structure, plus the 0.01 eV by which relaxing widened it at the cell's k-point.", "With r²SCAN, VASP also relaxed the states that are stable or nearly so in a larger supercell, of 180 atoms whose images lie 13.3 Å apart, and corrected them likewise. That changed their energies by +0.10 eV at +2, +0.01 eV at +1 and −0.03 eV at 0. HSE06 wasn't run in that cell, and its energies at those charges are given the same changes.", "As the Fermi level rises through the gap, the defect's charge goes from +2 to +1, then 0. (+2/+1) lies 5.01 eV above the valence-band top and 1.60 eV below the conduction-band bottom. (+1/0) lies 6.13 eV above the valence-band top and 0.48 eV below the conduction-band bottom. No negative state was found to be stable in the gap.", "Counting from the valence-band top, the study from r²SCAN's energies, in HSE06's gap of 6.59 eV on r²SCAN's structure, has (+2/+1) at 4.85 eV; (+1/0) at 6.06 eV.", "At a charge of +2, it has 6 O at 2.20 to 2.61 Å. At a charge of +1, with one unpaired electron and 54% of the atoms' spin on one Ca, it has 5 O at 2.28 to 2.50 Å. At a charge of 0, it has 5 O at 2.33 to 2.72 Å.", "The defect's own relaxation in HSE06 gained 0.03 eV at +2, 0.03 eV at +1 and 0.04 eV at 0.", "At a charge of +1 the defect can capture a hole from the valence-band top, which frees 5.01 eV. The atoms then move, by 6.4 amu^½ Å in mass-weighted distance, and give 1.13 eV to phonons, so the emission peaks at 3.88 eV. Of that relaxation, 0.48 eV is the correction for the cell's size, mostly for the ions' polarisation beyond it. The motion and its forces are only those within the cell. By the forces that set off that motion, the phonons' mean energy is 54 meV, and so the Huang–Rhys factor is 21. That makes the band 0.58 eV wide at half its height in the cold, and 0.66 eV at 300 K. The two states' parabolas cross 3.3 eV up, which is the classical barrier to capture without light. Any error in HSE06's gap passes into these energies. Stiff modes rule the phonons' mean energy, and far softer ones the atoms' motion, so that Huang–Rhys factor can't be trusted. In our one test, HSE06 put the emission of C in GaN 0.6 eV too low.", "No run was made at a negative charge, since the search stops where PBEsol shows no level of the defect's own for more electrons, so such a state isn't ruled out.", "HSE06 often makes so wide a gap too narrow, by a few tenths of an eV or, in the widest, by over 2 eV, so levels may lie further from one edge or both than is given, and one just inside the true gap may be missed.", "The remaining notes are on the crystal's structure and ground state.", "The crystal lies 14 meV per atom above another structure of this formula, a measured one (COD 9005777) in space group P-1 too but with its atoms arranged differently."]}, "run_times": {"this_property": ["Our DFT code, r²SCAN single point (30 atoms, 32 k-points): 10 s on 16 vCPUs (AMD EPYC).", "Our DFT code, HSE06 single point with band energies (30 atoms, 18 k-points, bands at 6 k-points): 2.8 min on 16 vCPUs (AMD EPYC).", "Our DFT code, r²SCAN single point with band energies (30 atoms, 60 k-points, bands at 4 k-points): 13 s on 16 vCPUs (AMD EPYC).", "Our DFT code, r²SCAN DFPT Γ-point phonons, permittivity and Born charges with their ground state (30 atoms, 32 k-points, further k-points of its own for the field's response): 1.9 min on 16 vCPUs (AMD EPYC).", "pydefect, finite-size charge corrections, 43 runs: 2 to 4 s each on 4 vCPUs, summing to 1.9 min.", "Its runs, timed or not, include those on the perfect crystal, and the semilocal search for the defect's structures."]}}